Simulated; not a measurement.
{"material": "amorphous Ca₀.₆Si₀.₄O₁.₄ on monolayer WSe₂", "family": "amorphous insulators on monolayer channels", "design": {"channel": "WSe2", "host": "Ca", "guest": "Si", "share": 0.4, "nitrogen": 0}, "what": "one periodic stack of amorphous Ca₀.₆Si₀.₄O₁.₄ and monolayer WSe₂, with two interfaces", "formula": "Ca33W12H8O81Se24Si22", "method": "A stack is periodic, with one perfect trigonal prismatic sheet of 12 formula units between the two faces of a film of the insulator. The film was melted and quenched alone by the learned potential PET-MAD, with every mass set to 25 u, and four hydrogens on each face, which extra anions balance (two H₂O in an oxide). Restraints kept it within 21 Å, the anions apart, and each hydrogen on an anion near its face. That potential, with D3's dispersion, laid the sheet on the film and set the stack's height. Then r²SCAN+rVV10 relaxed its atoms for up to about eight steps at Γ, and r²SCAN at one other k-point lined up the sheet and the film's middle by the potentials at their atoms. The insulator's edges are medians over 6 cells of the glass alone, which PET-MAD quenched and r²SCAN relaxed. They are from PBE0 with 1/ε∞ of exact exchange, in one snapshot of PET-MAD's zero-point and 300 K vibrations. The sheet is cut from the 2H crystal, as r²SCAN+rVV10 relaxes that. Its edges are the free sheet's in HSE06, each moved as spin–orbit coupling moves r²SCAN's. The code is our DFT code, but for the crystal, the spin–orbit shifts and the glass's ε∞, which are VASP's.", "check_against_measurements": {"summary": "This method failed its check, against 20 barriers for holes by photoemission on MoS₂ and WS₂ of one or more layers. A change of insulator was 1.31 eV off (root mean square), where 0.5 was allowed and predicting no change gives 1.28. The values were 1.0 eV off, and the worst, one each of TiO₂ and ZnO, 2.5 eV. Three changes of channel on silica were 0.95 eV off, against 0.57. Six conduction edges by internal photoemission were from 0.4 eV too low to 1.4 eV too high. These figures are from before hydrogen was tethered to the anions in the melt. The channel's gap, which the barrier for electrons subtracts, is unchecked, as are the density, the permittivity and the bonds.", "properties": {}}, "caveats": ["The barriers rest on the dipoles of the film's faces, which the potential and the assumed amount of hydrogen set, and the standard errors leave that out. The potential feels no long-range field, and nothing keeps a film unpolarised. So a stack's barriers are for the film's middle, between faces whose own can differ by 2 eV. An insulator that is grown on a sheet may meet it quite differently, and its screening of the sheet's gap isn't included.", "A stack has a gap if r²SCAN gives it over 0.3 eV at its one k-point. The others are averaged in, and the mean is unsound if they are the majority.", "By our own rule, a cell is partly crystallised if its cations' strongest Bragg peak is over half a perfect crystal's. Glassy ones have 0.15 to 0.4 of it, and some lie between.", "The hybrid's gaps of these glasses can miss those of real films by about 2 eV either way. Silica's is 9.9 eV against a measured 8.9 (Afanas'ev and Stesmans, 2000).", "The quick quench leaves defects in some films, such as molecules of water, or silicon with under four anions."], "this_stack": {"electron_barrier_ev": 2.29, "hole_barrier_ev": 2.722, "r2scan_gap_at_one_k_point_ev": 2.282}, "mean_of_all_stacks": {"electron_barrier_ev": 2.675, "hole_barrier_ev": 2.337, "percent_with_a_gap": 100.0}, "partly_crystallised": false, "strongest_bragg_peak_of_the_cations": 0.231, "closest_pair_across_without_hydrogen": {"atoms": "Se–O", "angstrom": 3.08}, "hydrogens_on_no_anion": 0, "quench_ps": 15.6, "structure_from_learned_potential": {"lattice_angstrom": [[11.424, 0.0, 0.0], [-5.712, 9.894, 0.0], [0.0, 0.0, 27.767]], "sites_fractional": [["W", 0.1563, 0.6693, 0.0543], ["Se", 0.8258, 0.3378, 0.996], ["Se", 0.8245, 0.3364, 0.1149], ["W", 0.3236, 0.0042, 0.0539], ["Se", 0.9905, 0.6694, 0.9943], ["Se", 0.9913, 0.671, 0.1145], ["W", 0.1577, 0.1698, 0.0542], ["Se", 0.8247, 0.837, 0.9943], ["Se", 0.8237, 0.8363, 0.1134], ["W", 0.3243, 0.5026, 0.0539], ["Se", 0.991, 0.1705, 0.9944], ["Se", 0.9905, 0.1689, 0.1142], ["W", 0.4906, 0.8366, 0.054], ["Se", 0.1573, 0.5029, 0.9945], ["Se", 0.1593, 0.5043, 0.1143], ["W", 0.49, 0.3353, 0.0545], ["Se", 0.1576, 0.0036, 0.994], ["Se", 0.1572, 0.0034, 0.1142], ["W", 0.6573, 0.669, 0.0537], ["Se", 0.3244, 0.3358, 0.9943], ["Se", 0.3239, 0.3366, 0.1142], ["W", 0.824, 0.004, 0.0541], ["Se", 0.4908, 0.6699, 0.9938], ["Se", 0.4917, 0.6697, 0.113], ["W", 0.6572, 0.17, 0.055], ["Se", 0.3228, 0.8361, 0.9947], ["Se", 0.3237, 0.8375, 0.1131], ["W", 0.825, 0.5039, 0.0551], ["Se", 0.4915, 0.1699, 0.9943], ["Se", 0.4899, 0.1691, 0.1145], ["W", 0.9919, 0.8368, 0.054], ["Se", 0.6576, 0.5009, 0.9951], ["Se", 0.6569, 0.5034, 0.1143], ["W", 0.9919, 0.3368, 0.0549], ["Se", 0.6568, 0.0044, 0.9946], ["Se", 0.6567, 0.0021, 0.1142], ["Ca", 0.0116, 0.9864, 0.4981], ["Si", 0.1416, 0.5695, 0.6361], ["Ca", 0.5101, 0.6441, 0.3401], ["O", 0.4922, 0.8007, 0.5852], ["Ca", 0.8855, 0.9071, 0.6396], ["Si", 0.7413, 0.026, 0.2929], ["Si", 0.7791, 0.3409, 0.5761], ["Si", 0.0209, 0.2502, 0.4394], ["O", 0.1469, 0.0515, 0.6378], ["O", 0.6283, 0.4539, 0.4855], ["O", 0.4989, 0.4696, 0.8119], ["O", 0.81, 0.4768, 0.26], ["Ca", 0.7786, 0.3542, 0.474], ["Ca", 0.6106, 0.0479, 0.8465], ["Si", 0.104, 0.9702, 0.838], ["O", 0.2039, 0.2705, 0.3566], ["O", 0.2855, 0.7497, 0.5242], ["O", 0.3221, 0.7652, 0.777], ["O", 0.0649, 0.6457, 0.4544], ["Si", 0.9855, 0.7345, 0.4552], ["O", 0.6446, 0.0461, 0.3313], ["Ca", 0.7019, 0.9709, 0.4102], ["O", 0.2951, 0.4181, 0.7574], ["O", 0.4068, 0.4346, 0.4111], ["O", 0.7325, 0.244, 0.8872], ["O", 0.4982, 0.985, 0.4207], ["O", 0.2327, 0.1208, 0.8398], ["O", 0.3677, 0.9529, 0.7052], ["O", 0.8924, 0.8808, 0.7235], ["O", 0.9222, 0.2526, 0.7005], ["O", 0.6561, 0.9452, 0.2441], ["Ca", 0.6317, 0.5265, 0.6556], ["Ca", 0.2859, 0.8673, 0.4581], ["O", 0.6694, 0.378, 0.5982], ["O", 0.8864, 0.4629, 0.5414], ["Ca", 0.5471, 0.9543, 0.6565], ["O", 0.8019, 0.5178, 0.6988], ["O", 0.1047, 0.894, 0.4451], ["O", 0.8587, 0.6709, 0.4183], ["Si", 0.278, 0.4452, 0.5822], ["Si", 0.923, 0.6254, 0.6642], ["O", 0.2886, 0.442, 0.5257], ["O", 0.8543, 0.6855, 0.6273], ["O", 0.2909, 0.5408, 0.3548], ["O", 0.2749, 0.1632, 0.5508], ["Ca", 0.1079, 0.5142, 0.5105], ["Ca", 0.4769, 0.1639, 0.551], ["O", 0.5472, 0.5617, 0.7217], ["O", 0.6825, 0.5795, 0.8826], ["O", 0.6938, 0.2097, 0.5395], ["O", 0.4467, 0.3028, 0.7357], ["Si", 0.4994, 0.1302, 0.4166], ["Ca", 0.3065, 0.0844, 0.7604], ["Ca", 0.7029, 0.7325, 0.4761], ["O", 0.0102, 0.0788, 0.5698], ["O", 0.108, 0.1304, 0.7438], ["O", 0.4276, 0.7793, 0.2033], ["O", 0.9195, 0.7512, 0.5054], ["O", 0.8658, 0.2933, 0.6102], ["Si", 0.8857, 0.2171, 0.7594], ["Ca", 0.1746, 0.5546, 0.7629], ["O", 0.5625, 0.6764, 0.2532], ["O", 0.074, 0.9571, 0.3406], ["O", 0.915, 0.1866, 0.3939], ["Ca", 0.388, 0.3428, 0.4872], ["O", 0.7855, 0.0476, 0.6359], ["O", 0.0433, 0.8758, 0.8842], ["Si", 0.426, 0.9077, 0.7522], ["O", 0.7378, 0.9632, 0.8829], ["O", 0.195, 0.8029, 0.361], ["O", 0.9119, 0.4888, 0.3466], ["O", 0.7402, 0.707, 0.8048], ["O", 0.2537, 0.7281, 0.622], ["O", 0.4088, 0.1179, 0.3699], ["O", 0.1714, 0.5147, 0.6839], ["O", 0.6364, 0.6821, 0.5555], ["Si", 0.2672, 0.411, 0.3856], ["Ca", 0.8329, 0.1084, 0.5428], ["O", 0.1333, 0.8916, 0.7949], ["Si", 0.8511, 0.5591, 0.3117], ["O", 0.1464, 0.4064, 0.4236], ["O", 0.8004, 0.9398, 0.3197], ["Ca", 0.6599, 0.7812, 0.7371], ["O", 0.9732, 0.9852, 0.8169], ["Si", 0.5214, 0.7978, 0.2502], ["Ca", 0.8365, 0.7891, 0.357], ["Ca", 0.8715, 0.4051, 0.8358], ["O", 0.0455, 0.5977, 0.8129], ["Ca", 0.1752, 0.2653, 0.8142], ["O", 0.7646, 0.2319, 0.7807], ["O", 0.0444, 0.7402, 0.6956], ["Ca", 0.4182, 0.9433, 0.3326], ["O", 0.72, 0.5647, 0.33], ["Ca", 0.6552, 0.3087, 0.736], ["O", 0.65, 0.7517, 0.3997], ["O", 0.448, 0.7789, 0.3002], ["Ca", 0.2129, 0.8995, 0.6515], ["O", 0.8478, 0.0594, 0.7621], ["Ca", 0.6354, 0.4744, 0.4053], ["Si", 0.3535, 0.8085, 0.575], ["O", 0.4173, 0.1379, 0.4648], ["Si", 0.6617, 0.5515, 0.8229], ["Si", 0.8079, 0.1901, 0.6564], ["Ca", 0.12, 0.5816, 0.3786], ["Si", 0.9598, 0.0091, 0.7586], ["Si", 0.1636, 0.1429, 0.5911], ["O", 0.2283, 0.9073, 0.2788], ["O", 0.5545, 0.8974, 0.7325], ["Si", 0.1153, 0.8469, 0.3237], ["O", 0.1619, 0.49, 0.5902], ["Ca", 0.0118, 0.1299, 0.324], ["O", 0.6696, 0.1768, 0.6749], ["O", 0.6413, 0.7535, 0.6469], ["Ca", 0.1582, 0.3065, 0.693], ["Si", 0.5532, 0.7002, 0.5982], ["Ca", 0.7723, 0.5821, 0.5512], ["O", 0.1023, 0.171, 0.4515], ["O", 0.4196, 0.8872, 0.8847], ["O", 0.4612, 0.0319, 0.7896], ["O", 0.2168, 0.3015, 0.6123], ["O", 0.9958, 0.5584, 0.6318], ["O", 0.3949, 0.9623, 0.5882], ["O", 0.9494, 0.286, 0.4835], ["O", 0.8681, 0.176, 0.2834], ["Si", 0.4463, 0.4374, 0.7548], ["Ca", 0.2181, 0.1009, 0.3993], ["Ca", 0.8219, 0.8271, 0.8762], ["Ca", 0.2212, 0.7899, 0.8431], ["O", 0.9728, 0.7188, 0.3039], ["O", 0.8006, 0.9584, 0.483], ["O", 0.6513, 0.262, 0.4088], ["Ca", 0.7952, 0.2634, 0.3455], ["O", 0.7328, 0.4714, 0.8025], ["O", 0.0215, 0.3205, 0.7886], ["O", 0.4202, 0.5467, 0.6102], ["Ca", 0.9398, 0.6924, 0.7693], ["H", 0.3379, 0.7027, 0.2045], ["H", 0.6252, 0.6743, 0.2308], ["H", 0.2067, 0.9375, 0.2497], ["H", 0.8758, 0.4588, 0.2455], ["H", 0.446, 0.8483, 0.9101], ["H", 0.714, 0.2459, 0.9207], ["H", 0.6412, 0.5071, 0.9056], ["H", 0.7891, 0.0419, 0.9026]]}, "structure_after_r2scan": {"lattice_angstrom": [[11.424, 0.0, 0.0], [-5.712, 9.894, 0.0], [0.0, 0.0, 27.767]], "sites_fractional": [["W", 0.1053, 0.6612, 0.0543], ["Se", 0.7725, 0.3294, 0.9962], ["Se", 0.7727, 0.3276, 0.1154], ["W", 0.2721, 0.9947, 0.0544], ["Se", 0.9384, 0.661, 0.9944], ["Se", 0.9406, 0.6622, 0.1154], ["W", 0.1052, 0.1607, 0.0549], ["Se", 0.7734, 0.8277, 0.9948], ["Se", 0.7721, 0.8277, 0.1145], ["W", 0.2727, 0.4945, 0.0541], ["Se", 0.9393, 0.1615, 0.9945], ["Se", 0.9384, 0.1604, 0.1151], ["W", 0.4396, 0.8282, 0.054], ["Se", 0.1051, 0.494, 0.9943], ["Se", 0.1069, 0.4953, 0.1146], ["W", 0.4385, 0.3265, 0.0551], ["Se", 0.1058, 0.995, 0.9944], ["Se", 0.1063, 0.9947, 0.1151], ["W", 0.6053, 0.6604, 0.0544], ["Se", 0.2723, 0.3266, 0.9945], ["Se", 0.272, 0.3282, 0.1148], ["W", 0.7723, 0.9951, 0.0545], ["Se", 0.4395, 0.6611, 0.9938], ["Se", 0.4391, 0.6609, 0.1139], ["W", 0.6052, 0.1603, 0.0552], ["Se", 0.2718, 0.828, 0.994], ["Se", 0.2725, 0.8278, 0.114], ["W", 0.7732, 0.4959, 0.0557], ["Se", 0.4395, 0.1609, 0.9945], ["Se", 0.4384, 0.16, 0.1152], ["W", 0.9404, 0.828, 0.0549], ["Se", 0.6053, 0.4926, 0.9955], ["Se", 0.605, 0.4946, 0.1153], ["W", 0.9397, 0.3276, 0.0551], ["Se", 0.6065, 0.9957, 0.9941], ["Se", 0.6054, 0.9933, 0.1148], ["Ca", 0.0226, 0.9893, 0.4969], ["Si", 0.155, 0.5693, 0.6366], ["Ca", 0.5239, 0.6537, 0.3347], ["O", 0.5049, 0.8029, 0.5859], ["Ca", 0.8978, 0.9093, 0.6398], ["Si", 0.7497, 0.0341, 0.2922], ["Si", 0.7954, 0.346, 0.5768], ["Si", 0.0297, 0.2531, 0.4385], ["O", 0.1571, 0.0574, 0.6389], ["O", 0.6482, 0.4684, 0.4842], ["O", 0.5143, 0.4645, 0.8126], ["O", 0.8213, 0.4908, 0.2552], ["Ca", 0.7861, 0.3587, 0.4749], ["Ca", 0.6273, 0.0359, 0.847], ["Si", 0.1149, 0.9634, 0.8407], ["O", 0.2126, 0.2782, 0.3546], ["O", 0.2959, 0.7534, 0.5264], ["O", 0.3366, 0.7562, 0.7747], ["O", 0.0818, 0.6533, 0.4528], ["Si", 0.0021, 0.7418, 0.453], ["O", 0.6534, 0.0557, 0.3303], ["Ca", 0.7111, 0.971, 0.4084], ["O", 0.3064, 0.4098, 0.7592], ["O", 0.4117, 0.4264, 0.4126], ["O", 0.7772, 0.2292, 0.886], ["O", 0.5113, 0.9898, 0.421], ["O", 0.2406, 0.1163, 0.8428], ["O", 0.3856, 0.9561, 0.7077], ["O", 0.9029, 0.8781, 0.7237], ["O", 0.9337, 0.2427, 0.6999], ["O", 0.6664, 0.9568, 0.2428], ["Ca", 0.6487, 0.5329, 0.6556], ["Ca", 0.3025, 0.8768, 0.4613], ["O", 0.6866, 0.3849, 0.5989], ["O", 0.9012, 0.4671, 0.5415], ["Ca", 0.561, 0.9535, 0.6584], ["O", 0.8178, 0.5241, 0.6993], ["O", 0.122, 0.9018, 0.4442], ["O", 0.8771, 0.6801, 0.4154], ["Si", 0.2898, 0.4478, 0.5813], ["Si", 0.9399, 0.6307, 0.6647], ["O", 0.2993, 0.4414, 0.5248], ["O", 0.8721, 0.6913, 0.6275], ["O", 0.3106, 0.5507, 0.357], ["O", 0.2899, 0.1658, 0.5522], ["Ca", 0.1205, 0.5176, 0.5092], ["Ca", 0.4909, 0.165, 0.5545], ["O", 0.5571, 0.5565, 0.7224], ["O", 0.6975, 0.5723, 0.8832], ["O", 0.7074, 0.2144, 0.5406], ["O", 0.4603, 0.2977, 0.737], ["Si", 0.5135, 0.1359, 0.418], ["Ca", 0.3233, 0.0833, 0.7657], ["Ca", 0.7143, 0.7329, 0.4753], ["O", 0.0233, 0.0811, 0.5687], ["O", 0.12, 0.1252, 0.7464], ["O", 0.4288, 0.8126, 0.2041], ["O", 0.9342, 0.7555, 0.5033], ["O", 0.8824, 0.2971, 0.6103], ["Si", 0.896, 0.2112, 0.7589], ["Ca", 0.1883, 0.5473, 0.7622], ["O", 0.5588, 0.6871, 0.2447], ["O", 0.0839, 0.9644, 0.3393], ["O", 0.9239, 0.1889, 0.393], ["Ca", 0.4068, 0.3471, 0.4884], ["O", 0.7958, 0.0471, 0.6334], ["O", 0.0527, 0.8697, 0.887], ["Si", 0.4401, 0.9043, 0.7539], ["O", 0.7498, 0.9534, 0.8864], ["O", 0.203, 0.8069, 0.3572], ["O", 0.9253, 0.4963, 0.3416], ["O", 0.7544, 0.7012, 0.8053], ["O", 0.2681, 0.7301, 0.625], ["O", 0.4182, 0.1223, 0.3726], ["O", 0.1831, 0.5067, 0.6829], ["O", 0.6544, 0.6901, 0.5561], ["Si", 0.2787, 0.4154, 0.386], ["Ca", 0.8435, 0.1094, 0.5416], ["O", 0.1487, 0.8877, 0.7978], ["Si", 0.8624, 0.567, 0.3078], ["O", 0.1551, 0.4094, 0.4227], ["O", 0.8043, 0.9442, 0.3196], ["Ca", 0.6712, 0.7769, 0.7387], ["O", 0.9825, 0.9738, 0.8181], ["Si", 0.5258, 0.8137, 0.2475], ["Ca", 0.848, 0.7946, 0.3552], ["Ca", 0.8906, 0.4002, 0.8346], ["O", 0.0632, 0.5947, 0.8126], ["Ca", 0.1816, 0.2596, 0.8167], ["O", 0.7748, 0.2286, 0.7786], ["O", 0.0614, 0.7441, 0.6964], ["Ca", 0.4271, 0.9521, 0.3327], ["O", 0.7314, 0.5712, 0.3276], ["Ca", 0.6735, 0.314, 0.7342], ["O", 0.6584, 0.7472, 0.398], ["O", 0.4573, 0.7894, 0.299], ["Ca", 0.2295, 0.9077, 0.6541], ["O", 0.86, 0.055, 0.7651], ["Ca", 0.6469, 0.4844, 0.4035], ["Si", 0.3651, 0.8099, 0.5774], ["O", 0.4396, 0.1455, 0.468], ["Si", 0.6769, 0.546, 0.8234], ["Si", 0.8214, 0.1896, 0.6552], ["Ca", 0.1335, 0.5895, 0.3766], ["Si", 0.9711, 0.0033, 0.7603], ["Si", 0.1755, 0.1462, 0.5911], ["O", 0.2396, 0.92, 0.2767], ["O", 0.5743, 0.9031, 0.7351], ["Si", 0.1249, 0.8547, 0.321], ["O", 0.1768, 0.4965, 0.5888], ["Ca", 0.0209, 0.1349, 0.3225], ["O", 0.6837, 0.1782, 0.6737], ["O", 0.6516, 0.7527, 0.648], ["Ca", 0.1721, 0.2981, 0.6936], ["Si", 0.5666, 0.7027, 0.5984], ["Ca", 0.7917, 0.5907, 0.5514], ["O", 0.1098, 0.1726, 0.4501], ["O", 0.4377, 0.8676, 0.8852], ["O", 0.4644, 0.0157, 0.7955], ["O", 0.2271, 0.3046, 0.6117], ["O", 0.0095, 0.5595, 0.6329], ["O", 0.4074, 0.9639, 0.591], ["O", 0.9585, 0.2881, 0.4829], ["O", 0.8786, 0.1828, 0.2833], ["Si", 0.4586, 0.4319, 0.7559], ["Ca", 0.2284, 0.1098, 0.3979], ["Ca", 0.8328, 0.8187, 0.8776], ["Ca", 0.2446, 0.787, 0.842], ["O", 0.982, 0.7284, 0.3009], ["O", 0.8116, 0.9602, 0.4807], ["O", 0.6641, 0.268, 0.4085], ["Ca", 0.8086, 0.2707, 0.3464], ["O", 0.7491, 0.4667, 0.803], ["O", 0.032, 0.3168, 0.7876], ["O", 0.4336, 0.5484, 0.6087], ["Ca", 0.9568, 0.6902, 0.7704], ["H", 0.3336, 0.7578, 0.2103], ["H", 0.6226, 0.6887, 0.2218], ["H", 0.2266, 0.9687, 0.251], ["H", 0.8811, 0.4632, 0.2416], ["H", 0.4691, 0.8285, 0.9089], ["H", 0.768, 0.2351, 0.9201], ["H", 0.6455, 0.5001, 0.9055], ["H", 0.8056, 0.0424, 0.8999]]}, "definitions": "The barrier for holes is the channel's valence edge less the insulator's, and that for electrons is the insulator's conduction edge less the channel's. By our own rule, the glass's valence edge passes over one filled level for every 20 anions, which in oxides usually puts it 0.2 to 0.7 eV under the highest, and with nitrogen can put it further. Its conduction edge passes over up to as many empty levels that are spread over fewer than ten atoms.", "run_times": ["r²SCAN and HSE06 on the channel in our DFT code, 2 runs (3 to 12 atoms): 24 to 45 s each on 16 vCPUs (AMD EPYC, Intel Xeon).", "melt, quench and vibrations of the glass with PET-MAD, 6 runs (113 atoms): 1,828 to 2,548 s each on 4 vCPUs (AMD EPYC).", "r²SCAN relaxation of the glass in our DFT code, 6 runs (113 atoms): 233 to 663 s each on 16 vCPUs (AMD EPYC, Intel Xeon).", "levels of the glass in our DFT code, once with HSE06 and twice with dielectric-dependent PBE0, 6 runs (113 atoms): 206 to 513 s each on 16 vCPUs (AMD EPYC, Intel Xeon).", "melt and quench of the film with PET-MAD, 16 runs (144 atoms): 1,176 to 3,022 s each on 4 vCPUs (AMD EPYC, Intel Xeon).", "relaxation of the sheet on the film with PET-MAD and D3, 16 runs (180 atoms): 320 to 656 s each on 4 vCPUs (AMD EPYC, Intel Xeon).", "r²SCAN+rVV10 relaxation of the stack in our DFT code, 16 runs (180 atoms): 82 to 363 s each on 16 vCPUs (AMD EPYC, Intel Xeon)."]}